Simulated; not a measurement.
{"series": "Exchange of Br in WOBr4 with a co-reactant, in the gas", "what_changes": "the co-reactant", "about": "These values are gathered from the members' own records, and the series may have further members that aren't given here. A pair of members is compared in the methods that have both. The methods disagree on it if two put it in opposite orders, each by more than any stated margin, and it's otherwise too close to tell if one is within that margin. Signs are counted likewise. A percentage is null where the mean size is within the margin. Agreement between methods doesn't show that they're right.", "quantities": [{"quantity": "the reaction's enthalpy at 298 K, in kJ/mol", "methods_and_checks": ["Single points, in Gaussian bases, on PBE0-D3(BJ) structures, with shared vibrational and spin–orbit terms. CCSD(T) is in a triple-zeta basis, with MP2's correction to quadruple zeta. A member may never have been made. The check that follows covers only the members that are marked as within it. On 30 measured exchange enthalpies (nearly all the mean, per ligand, of replacing all of a centre's halides, methyls or hydrides with HF or water), ωB97M-V is off by a mean of 5 kJ/mol (11%), and passes the marks that were set beforehand."], "members": [{"member": "H2, which leaves H on the centre and gives H–Br", "ωB97M-V": 49.0, "PBE0-D3(BJ)": 57.9, "r²SCAN-D4": 68.6, "ωB97M(2)": 64.3, "CCSD(T)": 59.2}, {"member": "SiH4, which leaves H on the centre and gives SiH3–Br", "ωB97M-V": -21.8, "PBE0-D3(BJ)": -13.3, "r²SCAN-D4": -6.3, "ωB97M(2)": -7.0, "CCSD(T)": -11.6}, {"member": "NH3, which leaves NH2 on the centre and gives H–Br", "note": "The DFT code warned of the saddle in ωB97M-V (changed spin), so that method's value is less sure. Its own record has more doubts.", "ωB97M-V": 16.3, "PBE0-D3(BJ)": 27.0, "r²SCAN-D4": 28.1, "ωB97M(2)": 24.6, "CCSD(T)": 17.4}], "agreement": {"margin": 4.0, "all methods": {"on_each_member's_sign": {"agree": 3, "disagree": 0}, "on_each_pair's_order": {"agree": 3, "disagree": 0}}, "PBE0-D3(BJ) against ωB97M-V": {"on_each_member's_sign": {"agree": 3, "disagree": 0}, "on_each_pair's_order": {"agree": 3, "disagree": 0}, "mean_difference": 9.37, "mean_absolute_difference_as_percent_of_the_mean_size": 32.3, "mean_absolute_difference_in_changes_between_members_as_percent_of_their_mean_size": 3.1}, "r²SCAN-D4 against ωB97M-V": {"on_each_member's_sign": {"agree": 3, "disagree": 0}, "on_each_pair's_order": {"agree": 3, "disagree": 0}, "mean_difference": 15.6, "mean_absolute_difference_as_percent_of_the_mean_size": 53.8, "mean_absolute_difference_in_changes_between_members_as_percent_of_their_mean_size": 11.0}, "ωB97M(2) against ωB97M-V": {"on_each_member's_sign": {"agree": 3, "disagree": 0}, "on_each_pair's_order": {"agree": 3, "disagree": 0}, "mean_difference": 12.8, "mean_absolute_difference_as_percent_of_the_mean_size": 44.1, "mean_absolute_difference_in_changes_between_members_as_percent_of_their_mean_size": 9.9}, "CCSD(T) against ωB97M-V": {"on_each_member's_sign": {"agree": 3, "disagree": 0}, "on_each_pair's_order": {"agree": 3, "disagree": 0}, "mean_difference": 7.17, "mean_absolute_difference_as_percent_of_the_mean_size": 24.7, "mean_absolute_difference_in_changes_between_members_as_percent_of_their_mean_size": 12.9}}}, {"quantity": "the saddle point's enthalpy over the separate reactants at 298 K, in kJ/mol", "methods_and_checks": ["Single points, in Gaussian bases, on PBE0-D3(BJ) structures, with shared vibrational and spin–orbit terms. CCSD(T) is in a triple-zeta basis, with MP2's correction to quadruple zeta. A member may never have been made. The check that follows covers only the members that are marked as within it. A check on 9 measured activation energies (of β-hydride elimination from alkyls of B, Al and Ga, and of the decay of SiH4, Si2H6 and GeH4) missed its marks, as only 5 gave a saddle in PBE0. With ωB97M-V added for such saddles, 9 of the same cases give one, and ωB97M-V is off by a mean of 10 kJ/mol (6.3%), and most on Si2H6, whose saddle lies under its products. Its changes between like molecules are 83% off, and too few are clear for a verdict. Any complex of the two reactants isn't calculated here. Where a Lewis acid meets a base such as NH3 or H2O, the barrier from their complex can be higher by 100 kJ/mol or more."], "members": [{"member": "H2, which leaves H on the centre and gives H–Br", "ωB97M-V": 109.2, "PBE0-D3(BJ)": 96.5, "r²SCAN-D4": 100.9, "ωB97M(2)": 108.1, "CCSD(T)": 107.2}, {"member": "SiH4, which leaves H on the centre and gives SiH3–Br", "ωB97M-V": 70.8, "PBE0-D3(BJ)": 64.7, "r²SCAN-D4": 75.7, "ωB97M(2)": 70.7, "CCSD(T)": 70.7}, {"member": "NH3, which leaves NH2 on the centre and gives H–Br", "note": "PBE0-D3(BJ) gave no saddle here that could be followed down to both sides, so for this barrier the structures and vibrations of the saddle and the reactants are ωB97M-V's. The DFT code warned of the saddle in ωB97M-V (changed spin), so that method's value is less sure. The DFT code warned of the saddle in ωB97M(2) (changed spin), so that method's value is less sure. The DFT code warned of the saddle in r²SCAN-D4 (changed spin), so that method's value is less sure.", "ωB97M-V": 60.9, "PBE0-D3(BJ)": 53.0, "r²SCAN-D4": 45.4, "ωB97M(2)": 61.1, "CCSD(T)": 59.6}], "agreement": {"margin": 4.0, "all methods": {"on_each_member's_sign": {"agree": 3, "disagree": 0}, "on_each_pair's_order": {"agree": 3, "disagree": 0}}, "PBE0-D3(BJ) against ωB97M-V": {"on_each_member's_sign": {"agree": 3, "disagree": 0}, "on_each_pair's_order": {"agree": 3, "disagree": 0}, "mean_difference": -8.9, "mean_absolute_difference_as_percent_of_the_mean_size": 11.1, "mean_absolute_difference_in_changes_between_members_as_percent_of_their_mean_size": 13.7}, "r²SCAN-D4 against ωB97M-V": {"on_each_member's_sign": {"agree": 3, "disagree": 0}, "on_each_pair's_order": {"agree": 3, "disagree": 0}, "mean_difference": -6.3, "mean_absolute_difference_as_percent_of_the_mean_size": 11.9, "mean_absolute_difference_in_changes_between_members_as_percent_of_their_mean_size": 42.2}, "ωB97M(2) against ωB97M-V": {"on_each_member's_sign": {"agree": 3, "disagree": 0}, "on_each_pair's_order": {"agree": 3, "disagree": 0}, "mean_difference": -0.333, "mean_absolute_difference_as_percent_of_the_mean_size": 0.6, "mean_absolute_difference_in_changes_between_members_as_percent_of_their_mean_size": 2.7}, "CCSD(T) against ωB97M-V": {"on_each_member's_sign": {"agree": 3, "disagree": 0}, "on_each_pair's_order": {"agree": 3, "disagree": 0}, "mean_difference": -1.13, "mean_absolute_difference_as_percent_of_the_mean_size": 1.4, "mean_absolute_difference_in_changes_between_members_as_percent_of_their_mean_size": 3.9}}}]}